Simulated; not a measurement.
{"formula": "Ta2Rh5Ge", "space_group": "Pbam", "property": "plasma frequency and Fermi velocity", "method": {"name": "r²SCAN", "program": "The DFT code and BoltzTraP2 26.3.1", "known_error": "In our tests on 28 metals, its plasma frequencies missed the measured ones by 13% in the median and were mostly too high, most of all in the magnets Fe and FeSn, at 1.7 and 2.6 times the measured."}, "notes": ["BoltzTraP2 interpolated the bands from 396 irreducible k-points. The sums over the Fermi surface are at 300 K, without spin–orbit coupling. The plasma frequency is Drude's, unscreened. All electrons are taken to have one mean free path λ, which isn't calculated. Correlations that make electrons heavier are left out."], "structure": {"cell": {"a": 5.475, "b": 10.714, "c": 3.987}, "sites": [["Ta", "4g", 0.1778, 0.1425, 0], ["Rh", "2b", 0, 0, 0.5], ["Rh", "4g", 0.1892, 0.3932, 0], ["Rh", "4h", 0.0661, 0.7446, 0.5], ["Ge", "2d", 0, 0.5, 0.5]], "relaxed_in": "r²SCAN", "starting_structure": "a calculated one from the Alexandria database"}, "values": {"plasma_frequency_eV": 2.6, "rms_fermi_velocity_1e5_m_per_s": 2.35, "resistivity_times_mean_free_path_1e-16_ohm_m2": 19.1, "lowest_plasma_frequency_eV": 2.44, "highest_plasma_frequency_eV": 2.69, "resistivity_times_mean_free_path_along_best_axis_1e-16_ohm_m2": 18.8, "resistivity_times_mean_free_path_along_worst_axis_1e-16_ohm_m2": 19.6}, "ground_state": {"method": "r²SCAN", "program": "dft", "energy_above_hull_meV_per_atom": 13, "magnetic_order": "none"}, "notes_on_the_results": {"notes": ["The plasma frequency is 2.69 eV along b, 2.66 along a and 2.44 along c, with a root mean square of 2.60. On their own k-mesh, these sums have 0.69 states per eV and atom at the Fermi level.", "The resistivity times λ is 18.8 × 10⁻¹⁶ Ω m² along c, 18.9 along a and 19.6 along b, with a harmonic mean of 19.1."]}, "run_times": {"this_property": ["r²SCAN single point with band energies, 5 runs (16 atoms, 192 k-points): from 45 s (bands at 64 k-points) to 2.6 min (bands at 320 k-points) on 4 vCPUs, summing to 6.5 min.", "BoltzTraP2, band interpolation and Boltzmann transport, 3 runs (16 atoms): from 4 s (11 bands, 165 irreducible k-points) to 5 s (11 bands, 396 irreducible k-points) on 4 vCPUs (Intel Xeon), summing to 14 s.", "Together these used 27 vCPU-minutes."]}}